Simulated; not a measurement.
{"formula": "CaIrSn", "space_group": "P4/nmm", "property": "Bader charges", "method": {"name": "r²SCAN, with Bader's analysis of the density", "program": "our DFT code", "known_error": "In our tests on over 100 crystals, our DFT code's and VASP's mean charges of an element differed by 0.01 e in the median, and by about 0.3 e at most, in perchlorates, where our DFT code's match a calculation with all the electrons."}, "notes": ["A Bader charge is not an oxidation state: in a salt it's usually smaller, and in an alloy it also counts how the atoms share the space.", "Our own script averages the atoms' charges, and gives any maximum of the density on a bond between two like atoms of a non-metal or metalloid to those atoms.", "Electrons between the atoms, as in an electride, count as an atom's unless the density has a maximum there.", "The values leave out spin–orbit coupling."], "values": {"mean_charges_e": {"Ca": 1.36, "Ir": -1.15, "Sn": -0.21}, "mean_basin_volumes_Å3": {"Ca": 14.7, "Ir": 23.5, "Sn": 31.1}}, "structure": {"origin_choice": 2, "cell": {"a": 4.421, "c": 7.093}, "sites": [["Ca", "2c", 0.25, 0.25, 0.306], ["Ir", "2a", 0.75, 0.25, 0], ["Sn", "2c", 0.25, 0.25, 0.7849]], "relaxed_in": "r²SCAN", "starting_structure": "a calculated one from the Alexandria database"}, "ground_state": {"method": "r²SCAN", "program": "our DFT code", "energy_above_hull_meV_per_atom": 27, "magnetic_order": "none"}, "notes_on_the_results": {"notes": ["The remaining notes are on the crystal's structure and ground state.", "Another structure of this formula, one from OQMD in space group Pnma, lies 26 meV per atom below the crystal."]}, "run_times": {"this_property": ["Our DFT code, r²SCAN single point with Bader charges (6 atoms, 640 k-points): 26 s on 4 vCPUs (Intel Xeon)."]}}